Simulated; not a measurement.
{"formula": "Ca2FeAl2Si3O12(OH)", "space_group": "P2_1/m", "property": "relaxed structure and formation energy", "method": {"name": "r²SCAN+U (U = 2.5 eV on Fe)", "program": "dft", "known_error": "On oxides and halides with a U in our tests, it missed measured formation enthalpies by 0.03 eV per atom and volumes by 1% on average. Its competing phases and elements may have used any of our builds. Put on one zero, their energies agreed within 0.13 meV per atom in nine of ten, but about one magnetic run in fifty ended in another state."}, "notes": ["A learned potential took the relaxation's first steps, and DFT finished it. No distortion of lower symmetry was looked for, except any that an order of spins or orbitals brings, so the crystal may be unstable against one.", "The hull is built from a list of measured and predicted phases of these elements, in the same method. Most of those were relaxed by a learned potential and then loosely by DFT, which in a few left the potential's cell as it was.", "The energies of the metals with a U, and of O₂, F₂ and Cl₂, each have a shift that is fitted to measured formation enthalpies.", "A label such as Ca1 counts that element's sites, in the structure's order.", "Our list of phases has no other structure of this formula, so none was compared.", "Its gap is called direct or indirect in the zone of the magnetic cell, which is twice as large as the crystal's primitive cell and folds its bands.", "In our tests on oxides, the gap in r²SCAN with a U missed measured ones by 0.5 eV on average, and was about as often too wide as too narrow.", "r²SCAN+U can choose the wrong magnetic order, or give one to a crystal that really has none."], "values": {"formation_energy_eV_per_atom": -3.018, "energy_above_hull_meV_per_atom": 0, "band_gap_eV": 2.63, "gap_is_direct": true, "least_direct_gap_eV": 2.63, "density_g_per_cm3": 3.48, "volume_Å3_per_atom": 10.49, "magnetic_order": "antiferromagnetic", "kind_of_order_is_decided_in_this_method": true, "net_moment_μB_per_formula_unit": 0.0, "dimensions_of_bonding": 3, "is_polar": false, "nearest_neighbours_Å": {"H–O": 0.97, "Si–O": 1.57, "Al–O": 1.84, "Fe–O": 1.9, "Ca–O": 2.23}, "neighbours": {"Ca1": "10 O (6 at 2.30 to 2.59 and 4 at 2.92 to 3.20 Å)", "Ca2": "10 O at 2.23 to 3.01 Å [1 more O at 3.35 Å]", "Fe": "6 O (4 at 1.90 to 2.01 and 2 at 2.25 Å) [FeO₆ octahedron, uneven bonds, angles 76 to 103°]", "Al1": "6 O (2 at 1.85, 2 at 1.88 and 2 at 1.92 Å) [AlO₆ octahedron, angles 84 to 96°]", "Al2": "6 O (2 at 1.84, 2 at 1.94 and 2 at 1.97 Å) [AlO₆ octahedron, angles 84 to 96°]", "H": "1 O at 0.97 Å, facing 1 O at 2.00 Å (O–H···O 167°)", "Si1, Si2 and Si3": "4 O at 1.57 to 1.67 Å [SiO₄ tetrahedron, angles 103 to 113°]", "O1": "2 Al at 1.84 Å and 1 Fe at 1.96 Å", "O2": "1 H at 0.97 Å, 2 Al at 1.88 Å (Al–O–Al 98°) and 1 Ca at 2.50 Å", "O3": "1 Si at 1.57 Å and 2 Ca at 2.23 and 2.30 Å", "O4": "1 Si at 1.60 Å, 1 Fe at 1.90 Å (Si–O–Fe 141°) and 2 Ca at 3.01 Å", "O5": "2 Si at 1.64 and 1.65 Å (150° apart) and 3 Ca (2 at 3.02 and 1 at 3.20 Å)", "O6": "1 Si at 1.64 Å, 2 Al at 1.92 Å and 1 Ca at 2.92 Å", "O7": "1 Si at 1.67 Å, 2 Al at 1.97 Å and 1 Ca at 2.59 Å", "O8": "1 Si at 1.62 Å, 1 Al at 1.85 Å (Si–O–Al 126°) and 2 Ca at 2.31 and 2.71 Å", "O9": "1 Si at 1.65 Å, 1 Al at 1.94 Å (Si–O–Al 125°), 1 Fe at 2.25 Å and 1 Ca at 2.45 Å", "O10": "1 Si at 1.63 Å, 1 Fe at 2.01 Å (Si–O–Fe 128°) and 2 Ca at 2.51 and 2.78 Å"}, "shortest_distances_of_other_pairs_Å": {"Al–Al": 2.83, "Fe–Al": 2.99, "Al–Si": 3.09, "Si–Si": 3.18, "Ca–Si": 3.25, "Ca–Fe": 3.27, "Fe–Si": 3.27, "Ca–Al": 3.46, "Ca–Ca": 3.57}, "lowest_mixture_of_other_formulas": [{"formula": "Ca3Al2Si3O12", "space_group": "Ia-3d", "share_of_atoms": 0.455, "formation_energy_eV_per_atom": -3.401, "structure_is_from": "the Materials Project"}, {"formula": "AlO(OH)", "space_group": "Pnma", "share_of_atoms": 0.182, "formation_energy_eV_per_atom": -2.572, "structure_is_from": "the Materials Project"}, {"formula": "Ca3Fe2Si3O12", "space_group": "Ia-3d", "share_of_atoms": 0.151, "formation_energy_eV_per_atom": -2.969, "structure_is_from": "the Materials Project"}, {"formula": "SiO2", "space_group": "P3_221", "share_of_atoms": 0.136, "formation_energy_eV_per_atom": -3.12, "structure_is_from": "the Materials Project"}, {"formula": "Fe2O3", "space_group": "R-3c", "share_of_atoms": 0.076, "formation_energy_eV_per_atom": -1.703, "structure_is_from": "the Materials Project"}], "energy_above_that_mixture_meV_per_atom": 0}, "measured": ["Measured: density 3.4 g/cm³ (epidote).", "Measured: density 3.43 g/cm³ (epidote, single crystal, natural, about 0.93 Fe3+ per formula).", "Measured: formation enthalpy -6462.6 kJ/mol (epidote, 298 K, calorimetry).", "Measured: formation enthalpy -6458.4 kJ/mol (epidote, 298 K, derived from phase equilibrium experiments).", "Measured: formation enthalpy -6458.4 kJ/mol, or -3.0426 eV/atom (epidote, 298 K, derived from phase equilibrium experiments)."], "structure": {"cell": {"a": 8.909, "b": 5.651, "c": 10.154, "beta": 115.4}, "sites": [["Ca", "2e", 0.2467, 0.25, 0.3506], ["Ca", "2e", 0.3945, 0.25, 0.0743], ["Fe", "2e", 0.2951, 0.25, 0.7247], ["Al", "2a", 0, 0, 0], ["Al", "2c", 0, 0, 0.5], ["H", "2e", 0.0562, 0.25, 0.8269], ["Si", "2e", 0.6605, 0.25, 0.4521], ["Si", "2e", 0.6862, 0.25, 0.7742], ["Si", "2e", 0.8158, 0.25, 0.1806], ["O", "2e", 0.0515, 0.25, 0.6285], ["O", "2e", 0.0858, 0.25, 0.9311], ["O", "2e", 0.486, 0.25, 0.3164], ["O", "2e", 0.5309, 0.25, 0.8137], ["O", "2e", 0.6211, 0.25, 0.5964], ["O", "2e", 0.9302, 0.25, 0.09], ["O", "2e", 0.9574, 0.25, 0.3537], ["O", "4f", 0.2019, 0.5143, 0.1636], ["O", "4f", 0.2329, 0.507, 0.5392], ["O", "4f", 0.3051, 0.5191, 0.8573]], "relaxed_in": "r²SCAN+U (U = 2.5 eV on Fe)", "before_relaxation": {"source": "a calculated one from the Materials Project", "space_group": "P2_1/m", "cell": {"a": 9.008, "b": 5.715, "c": 10.259, "beta": 115.37}, "sites": [["Ca", "2e", 0.2449, 0.25, 0.3489], ["Ca", "2e", 0.3937, 0.25, 0.0762], ["Fe", "2e", 0.2939, 0.25, 0.7243], ["Al", "2a", 0, 0, 0], ["Al", "2c", 0, 0, 0.5], ["H", "2e", 0.0549, 0.25, 0.8257], ["Si", "2e", 0.6612, 0.25, 0.4526], ["Si", "2e", 0.686, 0.25, 0.7749], ["Si", "2e", 0.8161, 0.25, 0.181], ["O", "2e", 0.0513, 0.25, 0.6283], ["O", "2e", 0.0836, 0.25, 0.9299], ["O", "2e", 0.4855, 0.25, 0.3185], ["O", "2e", 0.5285, 0.25, 0.8109], ["O", "2e", 0.6255, 0.25, 0.5983], ["O", "2e", 0.9325, 0.25, 0.0918], ["O", "2e", 0.9582, 0.25, 0.354], ["O", "4f", 0.2035, 0.5138, 0.1616], ["O", "4f", 0.2328, 0.5067, 0.5395], ["O", "4f", 0.3045, 0.5194, 0.8573]]}}, "notes_on_the_results": {"notes": ["Through its 10 O, Ca1 shares a face with 1 Ca, edges with 2 Ca, 1 Fe, 4 Al and 6 Si, and corners with 2 Ca and 1 Si. Through its 10 O, Ca2 shares a face with 1 Ca, edges with 2 Ca, 3 Fe, 2 Al and 3 Si, and corners with 2 Ca and 3 Si. Through its 6 O, Fe shares edges with 4 Ca and 2 Al, and corners with 5 Si. Through its 6 O, Al1 shares edges with 4 Ca and 2 Al, and corners with 4 Si. Through its 6 O, Al2 shares edges with 2 Ca, 2 Fe and 2 Al, and corners with 4 Si. Through its 4 O, Si1 shares edges with 3 Ca, and corners with 1 Ca, 2 Fe, 2 Al and 1 Si (Si–O–Si 150°). Through its 4 O, Si2 shares edges with 4 Ca, and corners with 1 Ca, 1 Fe, 2 Al and 1 Si (Si–O–Si 150°). Through its 4 O, Si3 shares edges with 2 Ca, and corners with 2 Ca, 2 Fe and 4 Al.", "The formation energy is relative to fcc Ca, Fe's fitted energy, fcc Al, H₂ molecules, diamond Si and O₂'s fitted energy.", "The relaxed crystal is itself among the listed phases, one from the Materials Project, and the Materials Project or the COD lists a sample in its space group.", "Occupations of the d shells' natural orbitals, out of 1 for each spin, with U = 2.5 eV on Fe: Fe, majority 1.00 × 3, 0.99 × 2 and minority 0.27, 0.20, 0.10, 0.09, 0.08."]}, "run_times": {"relaxation_and_ground_state": ["The learned potential PET-OMat, first guess at the structure, which DFT may not use (44 atoms): 11 s on 4 vCPUs (Intel Xeon).", "r²SCAN+U single point, 16 runs (spin-polarised): from 10 s (44 atoms, 24 k-points, light settings) to 93 s (88 atoms, 48 k-points) on 16 vCPUs, summing to 7.9 min.", "r²SCAN+U single point (44 atoms, 24 k-points, light settings): 19 s on 4 vCPUs (AMD EPYC).", "r²SCAN+U relaxation, 2 runs (44 atoms, spin-polarised): 37 s (24 k-points, 7 steps) and 1.8 min (48 k-points, 10 steps) on 16 vCPUs (Intel Xeon).", "r²SCAN+U search for the lowest filling of the orbitals (44 atoms, 9 k-points, spin-polarised, light settings): 86 s on 4 vCPUs (Intel Xeon).", "r²SCAN+U single point with band energies, 2 runs (88 atoms, 48 k-points, spin-polarised): 3.8 min (bands at 29 k-points) and 4.4 min (bands at 86 k-points) on 16 vCPUs (AMD EPYC).", "Together these used 5.1 vCPU-hours."]}}